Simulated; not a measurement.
{"formula": "MnO2", "space_group": "Fd-3m", "property": "refractive index and optical absorption", "method": {"name": "r²SCAN+U by independent particles, moved to HSE06's gap, without excitons, local fields, phonons or spin–orbit coupling", "program": "dft", "known_error": "We have no test on magnets, and in our tests on 54 other crystals with direct gaps over 1.2 eV, it missed the refractive index measured below the gap by 3% on average."}, "notes": ["In a magnet one shift for all transitions is crude, and those within an ion's own shell, which colour many such crystals, are missing.", "The onsets share the error of HSE06's gap. In our tests on 44 magnetic insulators of 3d metals, HSE06 missed the measured gap, mostly an edge of absorption, by 0.7 eV on average, and was usually too wide.", "Coordinates of k are in the reciprocal axes of the conventional cell.", "The remaining notes are on the crystal's structure and ground state.", "In our tests on oxides, the gap in r²SCAN with a U missed measured ones by 0.5 eV on average, and was about as often too wide as too narrow.", "r²SCAN+U can choose the wrong magnetic order, or give one to a crystal that really has none."], "caution": "The crystal's structure or ground state is in some doubt; see the notes after the results.", "values": {"refractive_index_at_long_wavelengths": 2.47, "electronic_permittivity": 6.12, "refractive_index_at_589_nm": 2.65, "abbe_number": 11, "onset_of_direct_absorption_at_1_per_μm_eV": 3.32, "onset_above_band_gap_eV": 0.2, "onset_of_direct_absorption_at_10_per_μm_eV": 3.58, "direct_absorption_at_589_nm_per_μm": 0, "efficiency_of_an_ideal_solar_cell_0.5_μm_thick_by_direct_absorption_percent": 2.0}, "measured": ["Measured on MnO2 (phase not stated): refractive index 2.25 (at 589 nm).", "Measured on MnO2 (pyrolusite, P42/mnm): refractive index 2.4 (at 589 nm)."], "structure": {"origin_choice": 2, "cell": {"a": 8.07}, "sites": [["Mn", "16c", 0, 0, 0], ["O", "32e", 0.2356, 0.2356, 0.2356]], "relaxed_in": "r²SCAN+U (U = 1.7 eV on Mn)", "starting_structure": "a calculated one from the Materials Project"}, "ground_state": {"method": "r²SCAN+U", "program": "dft", "energy_above_hull_meV_per_atom": 67, "magnetic_order": "ferromagnetic"}, "notes_on_the_results": {"notes": ["Every transition is moved up by 0.92 eV, which makes the least direct gap 3.30 eV, as in HSE06. The band gap in HSE06 is 3.12 eV, and without a phonon or the flip of a spin nothing is absorbed between the two.", "The transition across r²SCAN+U's least direct gap, at a point near k = (0.89, 0, 0), is weak: its Kane energy 2|p|²/m is 0.34 eV, as a mean over polarisations. That is summed over the 2 transitions within about 0.03 eV of the lowest. The first transition at that point whose mean Kane energy is 1 eV or more lies 0.43 eV higher.", "Up to 10 eV, the mean ε₂, smoothed by 0.1 eV, has peaks of 9.9 at 4.1 eV, 10 at 4.6 eV, 9.4 at 6.8 eV and 4.8 at 8.4 eV.", "Sunlight (AM1.5G) offers 1.3 mA/cm² above the band gap of 3.12 eV, of which a film 500 nm thick on a mirror, with no reflection at its front, absorbs 0.8 by direct transitions. With only the radiative loss of a perfect absorber with that gap, a film's efficiency would be 2.0%.", "The remaining notes are on the crystal's structure and ground state.", "The crystal lies 67 meV per atom above another structure of this formula, a measured one (COD 1514234) in space group P4_2/mnm.", "The gap depends on the magnetic order: on the k-points of the final runs in r²SCAN+U, an order with opposed spins at +4.6 meV per Mn has a gap about 0.4 eV wider than the given order's."]}, "run_times": {"this_property": ["HSE06 single point with band energies (12 atoms, 4×4×4 k-mesh, bands at 2 k-points, spin-polarised): 21 s on 16 vCPUs (AMD EPYC).", "r²SCAN+U single point with independent-particle optics (12 atoms, 8×8×8 k-mesh, 112 bands, k·p interpolation between the k-points, spin-polarised): 69 s on 4 vCPUs (AMD EPYC).", "r²SCAN+U single point with independent-particle optics (12 atoms, 8×8×8 k-mesh, 1 k-point for the optics, 37 empty bands, spin-polarised): 35 s on 4 vCPUs (AMD EPYC).", "Together these used 13 vCPU-minutes."]}}